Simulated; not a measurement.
{"formula": "Rb2Hg2SnTe4", "space_group": "C2/m", "property": "point defect", "of": {"defect": "Nd on Hg's site"}, "method": {"name": "HSE06 supercell at one k-point, with the atoms held where r²SCAN+rVV10 left them after a search in PBEsol, and corrected for its size, with the 4f electrons of Nd held in the core, as many as Nd³⁺ has", "program": "VASP 6.6.1, with our DFT code for the band gap and the permittivities, and pydefect 0.10.1 for the correction", "known_error": "This sort of defect wasn't checked systematically, but donors' levels deeper than 0.1 eV were 0.3 eV from measured ones on average, and anion vacancies' 0.5 eV; any level at which the 4f shell of Nd gains or loses an electron is missing, and so is any charge that needs one."}, "notes": ["Charges from +1 to −1 were calculated, in a supercell of 54 atoms whose images lie 12.1 Å apart. There, at one mean-value k-point, away from Γ, VASP relaxed ten defect structures with PBEsol, and then, with r²SCAN+rVV10, the best at each charge that the defect held. A relaxation stops, often at its first step in the second functional, once it is predicted to gain under 4 meV more in the first or 8 meV in the second, and that gain is counted. One that runs out of steps may have up to 50 meV left. The size correction (after Kumagai and Oba) uses a static permittivity of 11 to 76 by axis.", "Only the nearest neighbours are listed, so longer bonds may be left out.", "A shallow level's depth isn't the hybrid's own, since the model takes its mass and permittivity from the study in r²SCAN."], "caution": "Some of these results are doubtful; see the notes after them.", "structure": {"cell": {"a": 17.044, "b": 4.646, "c": 8.559, "beta": 109.46}, "sites": [["Rb", "4i", 0.1297, 0, 0.5712], ["Hg", "4i", 0.334, 0, 0.0225], ["Sn", "2a", 0, 0, 0], ["Te", "4i", 0.2006, 0, 0.1894], ["Te", "4i", 0.4922, 0, 0.2533]], "relaxed_in": "r²SCAN+rVV10", "starting_structure": "a calculated one from the Alexandria database"}, "values": {"host_band_gap_eV": 0.75, "stable_charges": [1, 0], "transition_levels": [{"charges": "+1/0", "above_valence_band_eV": 0.75, "below_conduction_band_eV": 0.0, "kind": "shallow donor"}]}, "ground_state": {"method": "r²SCAN+rVV10", "program": "our DFT code", "energy_above_hull_meV_per_atom": 28, "magnetic_order": "none"}, "notes_on_the_results": {"notes": ["VASP then ran HSE06 on two of the defect's structures and on the perfect cell, with the atoms held. Those are the states that were stable in r²SCAN or might become so, and the hybrid hasn't tested any other charge. The valence-band top is the perfect cell's highest level, moved by r²SCAN's step from its k-point to the true top, and the gap of 0.7 eV is HSE06's by our DFT code. These values leave out spin–orbit coupling, which hardly changes the ground state's gap.", "As the Fermi level rises through the gap, the defect's charge goes from +1 to 0. (+1/0) is shallow: no deeper state of its electron was found, and a hydrogen-like model with a calculated band mass of 0.34 free-electron masses binds it by under 0.01 eV. No negative state was found to be stable in the gap.", "Counting from the valence-band top, the study from r²SCAN+rVV10's energies, in the same gap, has (+1/0) shallow, under 0.01 eV from the conduction-band bottom by a hydrogen-like model.", "At a charge of +1, it has 5 Te at 2.93 to 3.43 Å and 2 Sn at 3.49 Å, where Hg had 4 Te at 2.76 to 3.06 Å, and lies 0.9 Å off the site.", "In HSE06 some of the charge is in a band at a charge of 0, so that state is left out.", "The 4f electrons of Nd are held in the core, so any band edge, level or trapping that they would bring is left out. At a charge of −1 the extra electrons spread widely from each of the search's usual starting structures that settled in PBEsol, whose conduction band lies too low. So four distorted starting structures were relaxed again at a k-point where that band lies 0.69 eV higher. The lowest structure that kept those electrons localised wasn't the best at that charge back at the usual k-point. A DX centre isn't ruled out.", "These further numbers aren't settled. A state at a charge of 0 isn't counted, since some of the charge is in a band. If it is counted, then by HSE06's own states, at +1 and 0, (+1/0) lies 0.16 eV inside the conduction band. The energy of so spread an electron depends on the cell. At its one k-point, the perfect crystal's lowest empty level lies 0.22 eV above the conduction-band bottom, and the electron gains up to 0.07 eV by exchange with itself.", "The remaining notes are on the crystal's structure and ground state.", "In r²SCAN+rVV10, a gap as narrow as this crystal's is often half the real one, or less."]}, "run_times": {"this_property": ["Our DFT code, r²SCAN single point, 2 runs (9 atoms): 14 s (36 k-points) and 34 s (135 k-points) on 4 vCPUs (Intel Xeon).", "Our DFT code, r²SCAN single point with band energies, 2 runs (9 atoms, 80 k-points): 13 s (bands at 63 k-points) and 17 s (bands at 142 k-points) on 16 vCPUs (Intel Xeon).", "Our DFT code, r²SCAN single point with band energies, 2 runs (9 atoms, 80 k-points): 36 s (bands at 4 k-points) and 46 s (bands at 30 k-points) on 4 vCPUs (Intel Xeon).", "Our DFT code, HSE06 single point with band energies (9 atoms, 72 k-points, bands at 7 k-points): 3.4 min on 32 vCPUs (Intel Xeon).", "Our DFT code, r²SCAN DFPT Γ-point phonons, permittivity and Born charges with their ground state (9 atoms, 80 k-points, 640-point k-mesh for the density and further k-points of its own for the field's response): 5.3 min on 16 vCPUs (Intel Xeon).", "Our DFT code, r²SCAN DFPT Γ-point phonons with their ground state (9 atoms, 288 k-points): 3.2 min on 16 vCPUs (Intel Xeon).", "pydefect, finite-size charge corrections, 11 runs: 2 to 3 s each on 4 vCPUs (AMD EPYC), summing to 25 s.", "Its runs, timed or not, include those on the perfect crystal, and the semilocal search for the defect's structures."]}}